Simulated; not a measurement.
{"formula": "NaSrLaF6", "space_group": "P3", "property": "Bader charges", "method": {"name": "r²SCAN, with Bader's analysis of the density", "program": "our DFT code", "known_error": "In our tests on over 100 crystals, our DFT code's and VASP's mean charges of an element differed by 0.01 e in the median, and by about 0.3 e at most, in perchlorates, where our DFT code's match a calculation with all the electrons."}, "notes": ["A Bader charge is not an oxidation state: in a salt it's usually smaller, and in an alloy it also counts how the atoms share the space.", "Our own script averages the atoms' charges, and gives any maximum of the density on a bond between two like atoms of a non-metal or metalloid to those atoms.", "The remaining notes are on the crystal's structure and ground state.", "The gap of a halide in r²SCAN is typically 25 to 35% too narrow, by our tests."], "values": {"mean_charges_e": {"Na": 0.91, "Sr": 1.72, "La": 2.36, "F": -0.83}, "mean_basin_volumes_Å3": {"Na": 8.8, "Sr": 15.4, "La": 16.9, "F": 14.3}}, "structure": {"cell": {"a": 6.182, "c": 3.841}, "sites": [["Na", "1a", 0, 0, 0], ["Sr", "1b", "1/3", "2/3", 0.2389], ["La", "1c", "2/3", "1/3", 0.7218], ["F", "3d", 0.0763, 0.6983, 0.737], ["F", "3d", 0.3909, 0.0945, 0.2232]], "relaxed_in": "r²SCAN", "starting_structure": "a calculated one, made by putting other elements into a structure from the Materials Project or the Crystallography Open Database and relaxing it with the learned potential PET-OMat"}, "ground_state": {"method": "r²SCAN", "program": "our DFT code", "energy_above_hull_meV_per_atom": 0, "magnetic_order": "none"}, "run_times": {"this_property": ["Our DFT code, r²SCAN single point with Bader charges (9 atoms, 288 k-points): 22 s on 4 vCPUs (Intel Xeon)."]}}